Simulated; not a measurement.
{"formula": "InGa3O6", "space_group": "Cm", "property": "a calculation that gave no result", "of": {"calculation": "a search for hops in a learned potential", "settings": {"ion": "O", "by": "interstitial"}}, "method": {"name": "a search for hops in a learned potential, for the crystal as relaxed in r²SCAN", "program": "UPET 0.3.1, and the DFT code"}, "notes": ["The remaining notes are on the crystal's structure and ground state.", "The gap of an oxide of Zn, Cd, In or tetravalent Sn in r²SCAN is often half the real one."], "caution": "The crystal's structure or ground state is in some doubt; see the notes after the results.", "structure": {"cell": {"a": 11.506, "b": 3.174, "c": 6.763, "beta": 109.02}, "sites": [["In", "2a", 0, 0, 0], ["Ga", "2a", 0.2506, 0, 0.656], ["Ga", "2a", 0.4943, 0, 0.5226], ["Ga", "2a", 0.7876, 0, 0.2452], ["O", "2a", 0.3602, 0, 0.9164], ["O", "2a", 0.3065, 0, 0.4133], ["O", "2a", 0.6669, 0, 0.5822], ["O", "2a", 0.6329, 0, 0.074], ["O", "2a", 0.9572, 0, 0.291], ["O", "2a", 0.9924, 0, 0.6826]], "relaxed_in": "r²SCAN", "starting_structure": "a calculated one from the Alexandria database"}, "ground_state": {"method": "r²SCAN", "program": "dft", "energy_above_hull_meV_per_atom": 96, "magnetic_order": "none"}, "notes_on_the_results": {"notes": ["No barrier is given for interstitial O, since the search in the learned potential failed to reach the saddle of a hop that may decide the barrier, and a second search, in PET-OMat, gave no sound path either. So DFT had no sound path to calculate. The search ran in the learned potential PET-MAD, in a supercell of 60 atoms that repeats every 8.7 Å, with the crystal's lattice held. The interstitial and its saddles were then relaxed again in a cell of 300 atoms (14.9 Å), whose energies are given. The potential has no notion of charge. The interstitial can rest in several forms. Form A is at (0.28, 0.00, 0.01), with 3 Ga at 2.08 to 2.42 Å and 1 O at 1.47 Å. Form B, which is 0.40 eV higher, is at (0.51, 0.33, 0.30), with 1 Ga at 1.96 Å, 1 In at 2.18 Å and 1 O at 1.45 Å. Form C, which is 0.65 eV higher, is at (0.19, 0.50, 0.99), with 1 Ga at 1.79 Å and 1 O at 1.49 Å. Form D, which is 0.57 eV higher, is at (0.07, 0.16, 0.70), with 2 Ga at 1.91 to 2.03 Å and 1 O at 1.45 Å. Form F, which is 0.84 eV higher, is at (0.40, 0.50, 0.74), with 1 In at 2.07 Å, 2 Ga at 2.17 Å and 1 O at 1.46 Å. Form G, which is 0.90 eV higher, is a pair of O atoms 1.45 Å apart that share one O1 site. Form E is 0.97 eV higher and H is 1.04 eV higher. Energies are counted from the interstitial's lowest form. The interstitial's lowest hops are one from form G to form G, in which the interstitial only turns in place, 2 atoms moving by 0.95 and 0.95 Å, with its saddle at 0.90 eV; one from form A to form B, in which 2 atoms move together, by 2.82 and 0.76 Å, at 0.92 eV (2.15 in the smaller cell); one from form A to form G, in which the interstitial only turns in place, 2 atoms moving by 1.01 and 0.78 Å, at 1.04 eV; one from form F to form G, in which 2 atoms move together, by 1.86 and 0.92 Å, at 1.05 eV; one from form B to form B, in which 2 atoms move together, by 0.76 and 0.76 Å, at 1.06 eV. Of 40 candidate hops, 12 were followed to a saddle. As the potential relaxes them, without DFT, the hops that it followed to a saddle cross the crystal along b at 1.05 eV, which is at best an upper limit. That figure doesn't count as a value. Halfway along, and roughly relaxed by the potential in the smaller cell, one hop whose saddle wasn't reached lies at 1.05 eV. The search broke down there, so that is no result. Its band had its highest image at 3.67 eV when given up, which is no result either. The search was then repeated with PET-OMat as the potential. As the potential relaxes them, without DFT, the hops that it followed to a saddle cross the crystal along b at 1.79 eV, which is at best an upper limit. That figure doesn't count as a value. Halfway along, and roughly relaxed by the potential in the smaller cell, one hop whose saddle wasn't reached lies at 1.02 eV. The search broke down there, so that is no result. Its band had its highest image at 1.22 eV when given up, which is no result either. Every barrier, place, length and energy here, but the perfect crystal's, comes from structures that the learned potential relaxed and DFT didn't. Fixed settings of the search for hops, unless a run says otherwise: BFGS relaxes the defect's forms to 0.015 eV/Å or for 150 steps, whichever comes first. Each hop is first relaxed halfway along, in up to 5 of the roomiest ways past the atoms in between. Only hops that may bear on a barrier, and a few more, get a band, by one of those ways. Another way gets one only if its middle lies below that band's top, so a lower way can be missed. A band starts with 5 to 9 images between its ends, and has springs of 1 eV/Å² and the improved tangent. FIRE moves it to 0.3 eV/Å or for 25 steps, and then, with its top image climbing and looser limits for the others, to 0.04 eV/Å or for 80 steps. A band that passes a resting place is split there. A top image that hasn't settled is then moved on its own, by BFGS. A hop is given up if its ends relax to other places, if over 0.12 eV/Å is left on its top image, or if an atom jumps over 2.2 Å between images. In a larger cell BFGS relaxes each form and saddle to 0.01 eV/Å or for 110 steps, with a saddle kept from moving along its unstable mode, or along its band if none is found. It counts as lost there if its fastest atom's distance to one of its 4 nearest neighbours changes by over 0.3 Å. Any band still running 120 minutes into the search is stopped, and so is any relaxation at 180 minutes. Fixed settings of the denser bands in PET-MAD: up to 12 hops that still have no saddle, and may decide the easiest path or the barrier that was asked for, get such bands from two starts, and keep the lower. Those have 7 to 35 images between their ends, whatever number the run has set, and springs of 5 eV/Å². FIRE moves them whole for up to 250 steps, and only then do their top images climb, by BFGS. They are given up 220 minutes into the search, and in this potential the search's other two limits on time are 180 minutes longer than usual. Within one search, any second potential only recalculates the energies, with no atom moved, and its figures aren't given here.", "The remaining notes are on the crystal's structure and ground state.", "The crystal's relaxation moved far from the starting structure."]}, "run_times": {"this_calculation": ["The learned potential PET-MAD, relaxations and nudged elastic bands for an interstitial's hops, then single points of the smaller cell in PET-OMat (61 atoms, at least 12 paths, minima and saddles relaxed again with 301 atoms): 4.5 h on 16 vCPUs (AMD EPYC).", "The learned potential PET-OMat, relaxations and nudged elastic bands for an interstitial's hops, then single points of the smaller cell in PET-MAD (61 atoms, at least 13 paths, minima and saddles relaxed again with 301 atoms): 3.8 h on 16 vCPUs (AMD EPYC).", "Together these used 133 vCPU-hours."]}}